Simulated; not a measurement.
{"formula": "BeO", "space_group": "P4_2/mnm", "property": "point defect", "of": {"defect": "F on O's site"}, "method": {"name": "r²SCAN supercell at one k-point, searched from several starting structures in PBEsol, corrected for its size, and set against HSE06's band edges", "program": "VASP 6.6.1, with our DFT code for the band edges and the permittivity, and pydefect 0.10.1 for the correction", "known_error": "Twenty donors' levels were 0.15 eV from measured ones on average, but the seven deeper than 0.1 eV were 0.4 off and the worst 1.4; formation energies were 0.5 eV off for Schottky and Frenkel pairs, nearly all in halides, and a like calculation of neutral oxygen vacancies was 0.8 eV off."}, "notes": ["Charges from +1 to −1 were calculated, in a supercell of 128 atoms whose images lie 10.7 Å apart. There, at one mean-value k-point, away from Γ, VASP relaxed ten defect structures with PBEsol, and then, with r²SCAN, the best at each charge that the defect held. A relaxation stops, often at its first step in the second functional, once it is predicted to gain under 4 meV more in the first or 8 meV in the second, and that gain is counted. One that runs out of steps may have up to 50 meV left. The size correction (after Kumagai and Oba) uses a static permittivity of 5.7 to 7.3 by axis.", "The remaining notes are on the crystal's structure and ground state.", "A real form can lie above another if it is made at high pressure or temperature. DFT can also misrank two forms, as r²SCAN puts rutile above anatase, and hcp Co above bcc.", "The gap in r²SCAN is typically 20 to 30% too narrow, by our tests."], "caution": "Some of these results are doubtful; see the notes after them.", "structure": {"cell": {"a": 4.604, "c": 2.683}, "sites": [["Be", "4f", 0.1733, 0.1733, 0], ["O", "4g", 0.1889, 0.8111, 0]], "relaxed_in": "r²SCAN", "starting_structure": "a calculated one from the Materials Project"}, "values": {"host_band_gap_eV": 9.14, "stable_charges": [1, -1], "transition_levels": [{"charges": "+1/-1", "above_valence_band_eV": 7.43, "below_conduction_band_eV": 1.7}], "formation_energy_with_fermi_level_at_valence_band_top_eV": {"+1": -4.06, "0": 3.93, "-1": 10.81}, "formation_energy_with_fermi_level_in_mid_gap_eV": 0.51, "growth_for_these_energies": {"favours_the_defect": "most", "chemical_potentials_from_elements_at_0_K_eV": {"F": -5.25, "O": -5.92}, "in_equilibrium_with": ["elemental Be", "solid BeF₂ from the Materials Project"]}}, "ground_state": {"method": "r²SCAN", "program": "our DFT code", "energy_above_hull_meV_per_atom": 15, "magnetic_order": "none"}, "notes_on_the_results": {"notes": ["Aligned by the mean electrostatic potential, HSE06's valence-band top lies 0.88 eV below r²SCAN's, and its conduction-band bottom 0.15 eV above r²SCAN's, whose gap is 8.10 eV with the supercell's settings. Unless it is said below, a deep level stays put while those edges move, so its depth changes by that edge's shift.", "The level (+1/−1) takes more than one electron at once (negative U), and there the charge 0 lies 0.56 eV higher.", "At a charge of +1, it has 4 Be at 1.72 to 1.96 Å, where O had 4 Be at 1.61 to 1.67 Å. At a charge of −1, it has 3 Be at 1.56 to 1.80 Å, where O had 4 Be at 1.61 to 1.67 Å (of which 1 Be is now 2.50 Å away), and lies 1.0 Å off the site, and one Be atom has moved 0.8 Å towards the defect's site.", "F₂ and O₂ are taken as no richer than at 1000 K and 1 bar, and all else is at 0 K. With the Fermi level less than 4.06 eV above the valence-band top its energy is below zero, so it would form until it had pushed the Fermi level back.", "Only the nearest neighbours are listed, so longer bonds may be left out. HSE06 often makes so wide a gap too narrow, by a few tenths of an eV or, in the widest, by over 2 eV, so levels may lie further from one edge or both than is given, and one just inside the true gap may be missed. The edges' error also passes into the formation energies of charged states, and of those with a shallow or localised carrier.", "The remaining notes are on the crystal's structure and ground state.", "The crystal lies 15 meV per atom above another structure of this formula, a measured one (COD 9008861) in space group P6_3mc."]}, "run_times": {"this_property": ["Our DFT code, r²SCAN single point (8 atoms, 160 k-points): 4 s on 4 vCPUs (AMD EPYC).", "Our DFT code, HSE06 single point with band energies (8 atoms, 108 k-points, bands at 1 k-point): 7 s on 16 vCPUs (AMD EPYC).", "Our DFT code, r²SCAN single point with band energies (8 atoms, 539 k-points, bands at 4 k-points): 5 s on 4 vCPUs (AMD EPYC).", "Our DFT code, r²SCAN DFPT Γ-point phonons, permittivity and Born charges with their ground state (8 atoms, 160 k-points, further k-points of its own for the field's response): 12 s on 4 vCPUs (AMD EPYC).", "pydefect, finite-size charge corrections, 9 runs: 2 to 3 s each on 4 vCPUs (AMD EPYC), summing to 23 s.", "Its runs, timed or not, include those on the perfect crystal, and any on an element, but not those behind its hull of competing phases."]}}